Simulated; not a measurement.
{"formula": "Sn0.875Mn0.125S", "space_group": "Pnma", "property": "random alloy", "of": {"alloy": "Sn1-xMnxS", "x": 0.125}, "method": {"name": "r²SCAN+rVV10 on a special quasirandom cell of 64 atoms, at 0 K and without the entropy of mixing; the gap is HSE06's without spin–orbit coupling, from that cell's highest filled level to its lowest empty one", "program": "The DFT code, and icet 4.0 for the arrangement", "known_error": "In our tests on eight chalcogenides of divalent manganese, HSE06 missed the measured gap by 0.3 eV on average, and was about 1 eV too narrow in the one oxide."}, "notes": ["The gap is that of one small arrangement, whose outermost levels may lie on a few atoms, so it can differ in a larger cell.", "The cell's spins were started in the antiferromagnetic order that was found for MnS. No other start was tried, so a lower state may exist, and a real alloy's spins may be disordered. The mixing energy is taken from each end member's own lowest state, which for SnS has no moments.", "Without a U, r²SCAN's gap in a compound with moments on an open d shell can be several times too narrow, or missing.", "r²SCAN+rVV10 can choose the wrong magnetic order for an end member, or give one to a crystal that really has none.", "The cell holds only 4 Mn atoms, so it is a rough stand-in for a random alloy.", "The distances are means over each shared site's 3 nearest atoms in the structure that is given, and leave out any bond that the cell has formed since."], "caution": "Some of these results are doubtful; see the notes after them.", "values": {"band_gap_eV": 1.34, "mixing_energy_meV_per_atom": 50.3, "interaction_parameter_eV_per_shared_site": 0.92, "formation_energy_eV_per_atom": -0.543, "net_spin_moment_μB_per_atom": 0.0, "mean_sizes_of_spin_moments_in_atomic_spheres_μB": {"Mn": 4.22}, "density_g_per_cm3": 4.94, "volume_Å3_per_atom": 24.02, "volume_above_vegards_law_percent": 2.1, "mean_lengths_of_the_given_structures_bonds_Å": {"Sn–S": 2.67, "Mn–S": 2.46}}, "structure": {"cell": {"a": 11.27, "b": 3.98, "c": 4.286}, "sites": [[{"Sn": 0.875, "Mn": 0.125}, "4c", 0.1235, 0.25, 0.1238], ["S", "4c", 0.3504, 0.25, 0.0282]], "relaxed_in": "r²SCAN+rVV10", "starting_structure": "one between the relaxed SnS and MnS, both begun in the structure of SnS, which is a measured one from the Crystallography Open Database"}, "ground_state": {"method": "r²SCAN+rVV10", "program": "dft", "energy_above_hull_meV_per_atom": 52}, "notes_on_the_results": {"notes": ["The cell didn't keep the structure that is given, since its atoms moved up to 1.0 Å from their sites and its layers have bonded to each other (one Mn–S contact between them has closed from 3.42 to 2.52 Å), so its values are those of a distorted form.", "MnS relaxes far from this structure, into space group Fm-3m, and the mixing energy and Vegard's law are taken from that form.", "The search for the arrangement kept half of the Mn atoms on the sites of each direction of spin, as a random alloy has them on average.", "The structure is the supercell's average, in SnS's symmetry, and the atoms lie up to 1.03 Å from its sites. A learned potential took the relaxation's first steps, and DFT finished it.", "The formation energy is relative to grey Sn, antiferromagnetic δ-Mn (lower in r²SCAN+rVV10 than its usual form) and orthorhombic S₈.", "The MnS on the hull lies 13 meV per atom below its usual form, which is in space group Fm-3m (COD 9008675)."]}, "run_times": {"this_property": ["r²SCAN+rVV10 single point, 2 runs (8 atoms): 5 s (32 k-points) and 6 s (50 k-points, spin-polarised) on 4 vCPUs.", "r²SCAN+rVV10 single point (64 atoms, 36 k-points, spin-polarised): 5.4 min on 16 vCPUs (Intel Xeon).", "r²SCAN+rVV10 relaxation, 2 runs (8 atoms, 9 steps): 12 s (50 k-points) and 20 s (210 k-points) on 4 vCPUs.", "r²SCAN+rVV10 relaxation (64 atoms, 18 k-points, spin-polarised, 4 steps): 3.6 min on 16 vCPUs (Intel Xeon).", "r²SCAN+rVV10 single point with band energies, 4 runs (8 atoms, 50 k-points): from 5 s (bands at 25 k-points) to 9 s (bands at 91 k-points) on 4 vCPUs (AMD EPYC), summing to 25 s.", "r²SCAN+rVV10 single point with band energies, 4 runs (64 atoms, 36 k-points, spin-polarised): from 4.8 min (bands at 15 k-points) to 25 min (bands at 36 k-points) on 16 vCPUs (Intel Xeon), summing to 59 min.", "r²SCAN+rVV10+SOC single point with band energies (8 atoms, 32 k-points, bands at 15 k-points): 31 s on 4 vCPUs (AMD EPYC 7R43).", "The learned potential PET-OMat, first guess at the structure, which DFT may not use (8 atoms): 9 s on 4 vCPUs (AMD EPYC).", "r²SCAN+rVV10 single point, 13 runs (spin-polarised): from 9 s (8 atoms, 80 k-points) to 19 s (8 atoms, 168 k-points, light settings) on 4 vCPUs (AMD EPYC), summing to 2.9 min.", "r²SCAN+rVV10 single point, 11 runs (spin-polarised, light settings): from 6 s (8 atoms, 240 k-points) to 13 s (16 atoms, 135 k-points) on 16 vCPUs (AMD EPYC), summing to 93 s.", "r²SCAN+rVV10 relaxation, 7 runs (spin-polarised): from 7 s (8 atoms, 120 k-points, 2 steps) to 17 s (8 atoms, 600 k-points, 5 steps) on 16 vCPUs (AMD EPYC), summing to 87 s.", "r²SCAN+rVV10 single point with band energies (4 atoms, 500 k-points, bands at 233 k-points, spin-polarised): 10 s on 16 vCPUs (AMD EPYC).", "r²SCAN+rVV10 single point with band energies (4 atoms, 500 k-points, bands at 54 k-points, spin-polarised): 14 s on 4 vCPUs (AMD EPYC).", "The learned potential PET-OMat, relaxations of the shaken end members, with the choice of their supercell (64 atoms): 34 s on 4 vCPUs (AMD EPYC).", "icet and the learned potential PET-OMat, search for a special quasirandom structure, and its relaxation to start DFT from, 2 runs (64 atoms): 89 s to 1.8 min each on 4 vCPUs (AMD EPYC).", "r²SCAN+rVV10 relaxation, unconverged, 2 runs (64 atoms, 18 k-points, spin-polarised, 6 steps): 4.5 to 6.1 min each on 16 vCPUs (Intel Xeon).", "HSE06 single point with band energies (64 atoms, 4 k-points, bands at 3 k-points, spin-polarised): 11 min on 32 vCPUs (Intel Xeon).", "PBEsol+U single point (64 atoms, 2 k-points, spin-polarised): 40 s on 4 vCPUs (Intel Xeon).", "HSE06 single point (64 atoms, 4 k-points, spin-polarised): 29 min on 32 vCPUs (Intel Xeon).", "Together these used 44 vCPU-hours.", "Of these, the runs added for a random alloy's supercell (methods run: r²SCAN+rVV10, a learned potential, HSE06, PBEsol+U) used 44 vCPU-hours.", "A calculation may also rest on runs that weren't added for it.", "Its runs, timed or not, include those on its pure end members."]}}